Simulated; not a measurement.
{"material": "amorphous Si₆₄Al₃₁Ca₅ oxide", "family": "silicate glasses and oxynitrides", "design": {"base": "Si", "second": "Ca", "second_percent": 5, "third": "Al", "third_percent": 31, "fourth": null, "fourth_percent": 0, "nitrogen": 0}, "nominal_atomic_percent": {"Al": 11.09, "Ca": 1.79, "O": 64.22, "Si": 22.9}, "method": "One cell of this glass, which learned potentials quenched from the melt and DFT then relaxed. One cell's values scatter about the glass's. Springs kept the hot anions from pairing. So fast a quench leaves more disorder than a real glass has, and the composition may really crystallise or unmix. VASP then calculated the cells in r²SCAN+rVV10 at one k-point, without spin. A cell counts as relaxed if no force is over 0.15 eV/Å. A learned potential proposes how the ions follow a strain or a field, and directions in which it slides are pinned. That can leave one cell's modulus a fifth too high. The moduli are Voigt's averages, an upper bound. Neighbours are counted within 1.32 times the cation's usual distance to its three nearest anions, and their means are over the cations. The mean bond length averages each kind of bond's median. The formation energy is from the elements' crystals and molecules, whose runs had their own cutoff and k-meshes, with no correction. The electrons' responses are plain r²SCAN's. The spectrum is of independent electrons on a finer mesh, with the empty bands raised by HSE06's shift. Tauc's line is fitted where α is 30,000 to 200,000 per cm, and no gap is given where it ends well below the cells' lowest transitions. The index is at 633 nm, from ε∞ in a finite field, with that spectrum's dispersion.", "check_against_measurements": {"summary": "Against measurements on dense films and bulk glasses of oxides and oxynitrides, this method's mean error, and its root-mean-square error in a change, were: density 1% low and 5% (45 cases); Young's modulus 18% low and 21% (29 cases); index 1% high and 3% (34 cases); dielectric constant κ 3% low and 37% (76 cases); Tauc gap 13% low and 23% (31 cases, and 1 with no value). Over amorphous materials of all sorts, they were 1% high and 2% for 50 bond lengths, and 1% high and 13% for 53 coordination numbers. No formation energy or thermal conductivity was compared.", "properties": {"density": {"bar": "met", "least_change_taken_as_resolved": "12%"}, "Young's modulus": {"bar": "missed, with an error in a change of 21% (23% among films), against a bar of 11% and 64% for predicting no change", "least_change_taken_as_resolved": "26%"}, "refractive index": {"bar": "missed, with an error in a change of 4.1% among films, against a bar of 3.5% and 19% for predicting no change", "least_change_taken_as_resolved": "7%"}, "dielectric constant κ": {"bar": "missed, with an error in a change of 37% (45% among films), against a bar of 15% and 90% for predicting no change", "least_change_taken_as_resolved": "57%"}, "Tauc gap": {"bar": "missed, with an error in a change of 23%, against a bar of 9% and 39% for predicting no change", "least_change_taken_as_resolved": "26%"}, "mean bond length": {"bar": "missed, with an error in a change of 2.7% among films, against a bar of 2% and 22% for predicting no change", "least_change_taken_as_resolved": "4%"}, "mean coordination number": {"bar": "missed, with an error in a change of 13% (15% among films), against a bar of 10% and 69% for predicting no change", "least_change_taken_as_resolved": "17%"}}}, "atoms_in_the_cell": {"Al": 12, "Ca": 1, "O": 65, "Si": 23}, "density_g_per_cm3": 2.444, "youngs_modulus_gpa": 77.295, "mean_coordination": 4.139, "mean_bond_length_angstrom": 1.717, "formation_energy_ev_per_atom": -2.998, "static_dielectric_constant": 4.899, "refractive_index": 1.524, "tauc_gap_ev": 6.41, "bulk_modulus_gpa": 54.533, "shear_modulus_gpa": 30.581, "electronic_dielectric_constant": 2.294, "hse06_gap_between_levels_at_gamma_ev": 5.549, "failures": [], "structure_from_the_learned_potential": {"cubic_cell_side_angstrom": 11.159, "positions_angstrom": {"Al": [[9.706, 4.806, 2.811], [2.086, 1.688, 6.599], [10.16, 1.673, 9.385], [10.372, 7.996, 3.964], [0.659, 3.305, 4.448], [6.022, 3.643, 6.223], [0.334, 3.511, 0.273], [8.772, 4.715, 5.352], [1.779, 4.508, 2.125], [0.474, 7.079, 1.821], [6.865, 6.711, 0.137], [8.716, 2.095, 0.874]], "Ca": [[4.318, 2.469, 3.706]], "O": [[10.225, 6.543, 2.885], [3.94, 1.74, 1.749], [7.529, 10.071, 8.557], [7.998, 6.219, 5.86], [3.957, 8.516, 9.528], [2.128, 3.822, 3.673], [5.722, 0.885, 8.728], [9.505, 9.448, 3.557], [2.692, 7.83, 7.357], [4.676, 3.851, 0.34], [2.254, 6.962, 4.892], [1.877, 6.132, 1.671], [5.098, 6.253, 8.807], [9.075, 3.05, 2.382], [7.811, 0.866, 6.995], [7.069, 2.411, 0.555], [7.011, 5.001, 0.214], [3.716, 1.96, 10.196], [3.124, 4.624, 9.198], [3.527, 7.903, 2.718], [8.457, 1.172, 9.477], [8.755, 7.677, 7.85], [6.8, 7.858, 9.747], [5.433, 3.922, 7.792], [10.9, 8.15, 0.716], [1.865, 6.914, 9.675], [8.029, 5.005, 3.652], [6.411, 9.464, 5.13], [10.156, 2.424, 11.052], [1.038, 5.186, 7.831], [11.14, 4.301, 1.809], [5.775, 8.542, 7.603], [1.216, 0.315, 7.167], [0.577, 4.699, 10.253], [2.833, 1.14, 5.076], [5.815, 6.477, 3.095], [2.534, 9.664, 4.427], [4.552, 7.693, 5.537], [7.862, 3.421, 6.168], [9.362, 0.713, 2.131], [0.374, 0.613, 9.563], [5.824, 8.995, 2.548], [5.613, 4.607, 4.867], [8.656, 9.717, 1.076], [6.021, 3.877, 2.477], [7.314, 10.919, 3.127], [8.697, 1.522, 4.593], [1.338, 9.362, 8.986], [10.284, 7.62, 5.651], [5.31, 7.254, 0.702], [3.091, 11.098, 8.952], [3.631, 5.466, 6.733], [6.04, 2.012, 5.42], [2.077, 3.286, 0.771], [9.314, 8.837, 9.977], [4.738, 11.054, 3.863], [0.862, 8.233, 3.194], [4.225, 10.259, 6.29], [0.031, 1.843, 3.725], [10.27, 4.227, 4.441], [10.466, 2.989, 8.265], [9.95, 5.172, 6.806], [3.482, 2.072, 7.565], [0.896, 3.139, 6.226], [8.418, 7.18, 0.688]], "Si": [[5.046, 7.617, 2.232], [6.213, 3.759, 0.825], [3.254, 6.918, 6.157], [5.295, 7.825, 8.964], [7.619, 1.817, 5.739], [8.12, 8.653, 8.958], [4.079, 1.225, 8.818], [3.505, 10.839, 4.94], [1.67, 5.357, 9.32], [11.132, 4.094, 7.345], [9.271, 6.83, 6.594], [7.318, 0.521, 8.52], [5.258, 9.003, 6.167], [2.372, 8.18, 3.801], [1.468, 10.965, 8.684], [3.616, 2.608, 0.488], [9.378, 8.422, 0.375], [9.661, 1.842, 3.342], [6.389, 5.058, 3.535], [6.048, 10.103, 3.667], [2.448, 8.21, 8.918], [4.308, 4.99, 8.158], [8.716, 10.359, 2.527]]}}, "structure_relaxed_by_dft": {"cubic_cell_side_angstrom": 11.167, "positions_angstrom": {"Al": [[9.718, 4.814, 2.818], [2.086, 1.693, 6.596], [10.16, 1.685, 9.395], [10.379, 8.004, 3.965], [0.662, 3.31, 4.456], [6.029, 3.642, 6.233], [0.332, 3.515, 0.273], [8.78, 4.714, 5.357], [1.785, 4.511, 2.123], [0.481, 7.087, 1.825], [6.871, 6.716, 0.137], [8.727, 2.094, 0.883]], "Ca": [[4.321, 2.455, 3.707]], "O": [[10.239, 6.546, 2.886], [3.935, 1.742, 1.753], [7.525, 10.081, 8.598], [8.003, 6.217, 5.854], [3.96, 8.538, 9.533], [2.127, 3.82, 3.672], [5.719, 0.884, 8.729], [9.515, 9.454, 3.54], [2.701, 7.845, 7.36], [4.68, 3.854, 0.351], [2.261, 6.97, 4.895], [1.884, 6.139, 1.685], [5.088, 6.268, 8.815], [9.082, 3.058, 2.386], [7.812, 0.855, 7.005], [7.078, 2.406, 0.56], [7.017, 5.007, 0.235], [3.725, 1.971, 10.202], [3.125, 4.624, 9.209], [3.535, 7.918, 2.725], [8.458, 1.185, 9.48], [8.741, 7.686, 7.841], [6.807, 7.854, 9.756], [5.442, 3.93, 7.804], [10.912, 8.153, 0.718], [1.872, 6.924, 9.676], [8.038, 5.005, 3.655], [6.428, 9.481, 5.135], [10.158, 2.434, 11.062], [1.043, 5.192, 7.836], [11.153, 4.298, 1.815], [5.783, 8.555, 7.615], [1.222, 0.319, 7.169], [0.579, 4.707, 10.266], [2.839, 1.142, 5.079], [5.803, 6.462, 3.083], [2.537, 9.669, 4.441], [4.569, 7.698, 5.547], [7.867, 3.414, 6.167], [9.368, 0.721, 2.13], [0.372, 0.629, 9.569], [5.847, 8.982, 2.562], [5.623, 4.604, 4.876], [8.673, 9.74, 1.05], [6.025, 3.862, 2.488], [7.319, 10.927, 3.105], [8.697, 1.51, 4.597], [1.334, 9.375, 8.984], [10.29, 7.621, 5.649], [5.314, 7.263, 0.694], [3.087, 11.114, 8.963], [3.628, 5.473, 6.742], [6.035, 2.003, 5.439], [2.078, 3.292, 0.766], [9.33, 8.815, 9.974], [4.743, 11.054, 3.858], [0.859, 8.239, 3.199], [4.238, 10.272, 6.294], [0.025, 1.846, 3.748], [10.28, 4.232, 4.448], [10.477, 2.99, 8.267], [9.955, 5.18, 6.814], [3.475, 2.082, 7.572], [0.903, 3.143, 6.232], [8.417, 7.195, 0.699]], "Si": [[5.048, 7.619, 2.229], [6.22, 3.755, 0.835], [3.263, 6.929, 6.16], [5.3, 7.839, 8.976], [7.621, 1.805, 5.748], [8.123, 8.654, 8.965], [4.08, 1.231, 8.824], [3.512, 10.846, 4.942], [1.673, 5.365, 9.329], [11.143, 4.1, 7.349], [9.273, 6.834, 6.593], [7.316, 0.52, 8.532], [5.274, 9.014, 6.173], [2.371, 8.19, 3.801], [1.464, 10.979, 8.691], [3.614, 2.613, 0.488], [9.389, 8.426, 0.371], [9.664, 1.845, 3.351], [6.396, 5.055, 3.539], [6.061, 10.108, 3.664], [2.451, 8.226, 8.923], [4.309, 4.996, 8.168], [8.726, 10.368, 2.51]]}}, "run_times": ["melt and quench on the learned potential PET-MAD-S 1.6 (with VASP's single points, to correct its pressure), 6 runs (98 to 103 atoms): 6,638 to 7,495 s each on 4 vCPUs (AMD EPYC).", "r²SCAN+rVV10 relaxation in VASP, 6 runs (98 to 103 atoms): 307 to 1,098 s each on 16 vCPUs (AMD EPYC, Intel Xeon).", "r²SCAN response to a field in VASP, 4 runs (98 to 103 atoms): 1,073 to 1,875 s each on 16 vCPUs (AMD EPYC).", "r²SCAN+rVV10 force constants in VASP, 4 runs (98 to 103 atoms): 464 to 950 s each on 16 vCPUs (AMD EPYC).", "r²SCAN+rVV10 elastic constants in VASP, 6 runs (98 to 103 atoms): 675 to 4,023 s each on 16 vCPUs (AMD EPYC, Intel Xeon).", "HSE06 levels in VASP, 4 runs (98 to 103 atoms): 157 to 263 s each on 16 vCPUs (AMD EPYC).", "r²SCAN optical spectrum in VASP, 4 runs (98 to 103 atoms): 373 to 723 s each on 16 vCPUs (AMD EPYC, Intel Xeon).", "r²SCAN response to a field in VASP (again, by damped steps, as the Born charges had missed their sum rule) (98 atoms): 2,482 s on 16 vCPUs (AMD EPYC)."]}